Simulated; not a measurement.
{"formula": "Ba2GdInTe5", "space_group": "Cmc2_1", "property": "the gap in a hybrid made for molecules, with unscreened exchange at long range", "method": {"name": "a long-range corrected hybrid, starting from the crystal as relaxed in r²SCAN+rVV10", "program": "dft", "settings": {"hybrid": "LC-wPBE"}, "run_in": "LC-ωPBE", "as_run": ["The DFT code calculated the crystal as relaxed in r²SCAN+rVV10, with no atom moved and in its magnetic order, in LC-ωPBE, which has no exact exchange at short range and 100% at long range, on PBE."], "in_general": "CAM-B3LYP (Yanai et al., 2004) and LC-ωPBE (Vydrov and Scuseria, 2006) lack a crystal's screening. Spin–orbit coupling and zero-point motion are left out. Allowing for those, in our tests CAM-B3LYP's gaps were 1 to 3 eV too wide in semiconductors and main-group oxides, and LC-ωPBE's 4 to 5, reaching 5 and 7 with partly filled d shells. CAM-B3LYP was within about 1 eV in alkali halides and alkaline-earth fluorides. The DFT code gives the levels and the moments. Our own scripts find the band edges, taking levels between the k-mesh's points from a like hybrid of shorter range.", "caveats": ["Spin–orbit coupling, which is left out, may narrow this gap. In our tests on 257 tellurides, pooled over methods from PBE and r²SCAN to hybrids and G₀W₀, it took 0.2 eV off the gap in the median, and up to 0.6."]}, "notes": ["The DFT code calculated the crystal as relaxed in r²SCAN+rVV10, with no atom moved and in its magnetic order, in LC-ωPBE, which has no exact exchange at short range and 100% at long range, on PBE."], "structure": {"cell": {"a": 4.56, "b": 20.265, "c": 14.185}, "sites": [["Ba", "4a", 0, 0.1189, 0], ["Ba", "4a", 0, 0.1298, 0.3659], ["Gd", "4a", 0, 0.2085, 0.6645], ["In", "4a", 0, 0.4438, 0.2485], ["Te", "4a", 0, 0.048, 0.6315], ["Te", "4a", 0, 0.2925, 0.0196], ["Te", "4a", 0, 0.3102, 0.319], ["Te", "4a", 0, 0.3569, 0.6808], ["Te", "4a", 0, 0.4958, 0.9207]], "relaxed_in": "r²SCAN+rVV10", "starting_structure": "a measured one from the Crystallography Open Database"}, "values": {"band_gap_by_LC-ωPBE_in_eV": 5.67}, "notes_on_the_results": {"notes": ["Band gap (LC-ωPBE): 5.67 eV, direct. That is in the zone of the magnetic cell, which is twice as large as the crystal's primitive cell and folds its bands. Spin–orbit coupling, which is left out, may narrow this gap. In our tests on 257 tellurides, pooled over methods from PBE and r²SCAN to hybrids and G₀W₀, it took 0.2 eV off the gap in the median, and up to 0.6. r²SCAN+rVV10's own gap is 1.05 eV, and direct.", "Moments in LC-ωPBE: Gd 7.00 (7.02 before) μB, with a net moment of 0.00 μB per formula unit."]}, "run_times": {"this_calculation": ["LC-ωPBE single point (36 atoms, 4 k-points, spin-polarised): 20 min on 32 vCPUs (AMD EPYC).", "The DFT code, double-range-separated hybrid single point with band energies (36 atoms, 4 k-points, bands at 1 k-point, spin-polarised): 33 min on 32 vCPUs (AMD EPYC).", "Together these used 28 vCPU-hours."]}}